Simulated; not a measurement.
{"formula": "SrGa2O4", "space_group": "I-42d", "property": "refractive index and optical absorption", "method": {"name": "r²SCAN by independent particles, moved to HSE06's gap, without excitons, local fields, phonons or spin–orbit coupling", "program": "dft", "known_error": "In our tests on 54 crystals with direct gaps over 1.2 eV, it missed the refractive index measured below the gap by 3% on average, while Abbe numbers were about a quarter too high, and absorption near the edge was often only half the measured."}, "notes": ["The remaining notes are on the crystal's structure and ground state.", "The gap in r²SCAN is typically 20 to 30% too narrow, by our tests."], "caution": "The crystal's structure or ground state is in some doubt; see the notes after the results.", "structure": {"cell": {"a": 7.731, "c": 6.269}, "sites": [["Sr", "4a", 0, 0, 0], ["Ga", "8d", 0.4302, 0.25, 0.125], ["O", "16e", 0.0533, 0.7077, 0.8785]], "relaxed_in": "r²SCAN", "starting_structure": "a calculated one from the Alexandria database"}, "values": {"refractive_index_at_long_wavelengths": 1.8, "electronic_permittivity": 3.22, "refractive_index_at_589_nm": 1.82, "refractive_index_at_589_nm_by_polarisation": {"across c": 1.82, "along c": 1.83}, "birefringence_at_long_wavelengths": 0.007, "birefringence_at_589_nm": 0.007, "abbe_number": 41, "onset_of_direct_absorption_at_1_per_μm_eV": 4.66, "onset_above_band_gap_eV": 0.03, "onset_of_direct_absorption_at_10_per_μm_eV": 5.35, "direct_absorption_at_589_nm_per_μm": 0, "efficiency_of_an_ideal_solar_cell_0.5_μm_thick_by_direct_absorption_percent": 0.0}, "ground_state": {"method": "r²SCAN", "program": "dft", "energy_above_hull_meV_per_atom": 97, "magnetic_order": "none"}, "notes_on_the_results": {"notes": ["Every transition is moved up by 1.11 eV, which makes the least direct gap 4.64 eV, as in HSE06. That is also its band gap, to within 0.02 eV.", "The transition across r²SCAN's least direct gap, at Γ, is allowed: its Kane energy 2|p|²/m is 3.94 eV, as a mean over polarisations (5.9 across c and 0.00 along c). That is summed over the 2 transitions within about 0.03 eV of the lowest.", "Some polarisation reaches 1 per μm at 4.64 eV, and at 4.80 eV all of them do, a spread of 0.16 eV. By axis, it is first reached at 4.64 eV across c and 4.80 eV along c.", "Up to 12 eV, the mean ε₂, smoothed by 0.1 eV, has a peak of 3.7 at 9.7 eV.", "The onsets share the error of HSE06's gap. In our tests on crystals other than halides to which it gave 4 to 6 eV, HSE06 missed 14 measured band gaps by 0.4 eV on average, nearly always too narrow, and 28 edges of absorption by as much, either way.", "The remaining notes are on the crystal's structure and ground state.", "The crystal lies 97 meV per atom above another structure of this formula, one from the Materials Project in space group P2_1/c."]}, "run_times": {"this_property": ["HSE06 single point with band energies (14 atoms, 3×3×3 k-mesh, bands at 4 k-points): 17 s on 16 vCPUs (AMD EPYC).", "r²SCAN single point with independent-particle optics (14 atoms, 96 k-points, 48-point k-mesh for the optics, 112 bands, k·p interpolation between the k-points): 50 s on 4 vCPUs (AMD EPYC).", "r²SCAN single point with independent-particle optics (14 atoms, 96 k-points, 1 k-point for the optics, 35 empty bands): 17 s on 4 vCPUs (AMD EPYC).", "Together these used 9.0 vCPU-minutes."]}}